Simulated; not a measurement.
{"formula": "RbNa2PO4", "space_group": "I-42m", "property": "electric field gradients and quadrupole couplings", "method": {"name": "r²SCAN", "program": "dft", "known_error": "In our tests on 74 crystals, 83 quadrupole couplings of various elements lay typically 10% from the measured ones, and within 25% four times in five, though small ones can be far off."}, "notes": ["The gradients are for atoms at rest. Vzz is the tensor's principal value of largest size. A coupling is the size of eQVzz/h, for the isotope's tabulated quadrupole moment Q (Stone, IAEA, INDC(NDS)-0833, 2021).", "The remaining notes are on the crystal's structure and ground state.", "The gap in r²SCAN is typically 20 to 30% too narrow, by our tests."], "values": {"sites": {"Rb": {"Vzz_1e21_V_per_m2": -1.71, "asymmetry": 0.0, "isotope": "87Rb", "quadrupole_coupling_size_MHz": 5.51, "highest_NQR_line_MHz": 2.76}, "Na": {"Vzz_1e21_V_per_m2": 1.63, "asymmetry": 0.0, "Vzz_axis": "along c", "isotope": "23Na", "quadrupole_coupling_size_MHz": 4.11, "highest_NQR_line_MHz": 2.05}, "P": {"Vzz_1e21_V_per_m2": -0.046, "asymmetry": 0.0}, "O": {"Vzz_1e21_V_per_m2": 8.24, "asymmetry": 0.05, "isotope": "17O", "quadrupole_coupling_size_MHz": 5.1, "highest_NQR_line_MHz": 1.53}}}, "structure": {"cell": {"a": 5.64, "c": 7.307}, "sites": [["Rb", "2a", 0, 0, 0], ["Na", "4d", 0, 0.5, 0.25], ["P", "2b", 0, 0, 0.5], ["O", "8i", 0.1594, 0.1594, 0.3782]], "relaxed_in": "r²SCAN", "starting_structure": "a calculated one, made by putting other elements into a structure from the Materials Project or the Crystallography Open Database and relaxing it with the learned potential PET-OMat"}, "ground_state": {"method": "r²SCAN", "program": "dft", "energy_above_hull_meV_per_atom": 2, "magnetic_order": "none"}, "run_times": {"this_property": ["r²SCAN single point with electric field gradients (8 atoms, 7×7×7 k-mesh): 14 s on 4 vCPUs (Intel Xeon)."]}}